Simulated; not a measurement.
{"formula": "Y5Fe2B6", "space_group": "R-3m", "property": "magnetic ordering temperature, exchange couplings and magnons", "method": {"name": "r²SCAN linear response, with a classical Monte Carlo", "program": "The DFT code and UppASD 6.0.2"}, "notes": ["The spins are turned slightly, with all the electrons free to relax, and the energy is mapped on E = −Σ J e·e over pairs of unit vectors, so a positive J favours parallel spins.", "The model leaves out anisotropy, which can hold a collinear order against a small gain.", "The Curie–Weiss temperature is much rougher than an ordering temperature, and can have the wrong sign where couplings compete.", "A coupling's neighbours are the number of such pairs that an atom of its first site has, on average.", "An element's sites are numbered as they come in the structure.", "The remaining notes are on the crystal's structure and ground state.", "r²SCAN puts the magnetic metals Cr, Fe and Co too low in energy beside many of their compounds, so one that has been made can seem unstable, most of all where that element is among its competing phases.", "r²SCAN can give a metal moments that are too large, or that the real one lacks, and can choose the wrong order."], "caution": "Some of these results are doubtful; see the notes after them.", "values": {"neel_temperature_K": null, "mean_field_temperature_K": null, "curie_weiss_temperature_K": 194, "model_keeps_the_order": false, "magnon_bandwidth_meV": null, "mean_spins_with_what_they_induce_μB": {"Fe": 0.95}, "chief_couplings": [{"pair": "Fe–Fe", "distance_Å": 3.85, "neighbours": 3, "spins": "opposed", "J_meV": 5.5}, {"pair": "Fe–Fe", "distance_Å": 5.71, "neighbours": 1, "spins": "parallel", "J_meV": 24.4}, {"pair": "Fe–Fe", "distance_Å": 6.64, "neighbours": 3, "spins": "opposed", "J_meV": -6.6}, {"pair": "Fe–Fe", "distance_Å": 7.87, "neighbours": 6, "spins": "parallel", "J_meV": 1.5}, {"pair": "Fe–Fe", "distance_Å": 8.56, "neighbours": 6, "spins": "opposed", "J_meV": -1.7}, {"pair": "Fe–Fe", "distance_Å": 8.56, "neighbours": 6, "spins": "opposed", "J_meV": 0.4}, {"pair": "Fe–Fe", "distance_Å": 9.36, "neighbours": 6, "spins": "parallel", "J_meV": 2.0}, {"pair": "Fe–Fe", "distance_Å": 10.97, "neighbours": 3, "spins": "parallel", "J_meV": 1.8}, {"pair": "Fe–Fe", "distance_Å": 10.97, "neighbours": 3, "spins": "parallel", "J_meV": 1.1}]}, "structure": {"cell": {"a": 5.406, "c": 23.92}, "sites": [["Y", "3a", 0, 0, 0], ["Y", "6c", 0, 0, 0.2488], ["Y", "6c", 0, 0, 0.4185], ["Fe", "6c", 0, 0, 0.1194], ["B", "18g", 0.332, 0, 0.5]], "relaxed_in": "r²SCAN", "starting_structure": "a guess, made by putting other elements into another crystal's structure, and relaxing or resizing it with learned potentials"}, "ground_state": {"method": "r²SCAN", "program": "dft", "energy_above_hull_meV_per_atom": 2, "magnetic_order": "antiferromagnetic", "kind_of_order_is_decided_in_this_method": false}, "notes_on_the_results": {"notes": ["In this calculation it is a metal. The moments on Y1 (0.36 μB), Y2 (0.14 μB) and Y3 (0.12 μB) count as induced, and not as spins. Induced moments are by Hirshfeld's partitioning.", "All of one atom's couplings add up to: Fe +49.0 meV. In such a sum each counts as positive where it favours this order. The model fades them out between 12 and 24 Å, and each sum is of the faded ones, though the chief couplings are given whole. In the model, parallel spins lie 0.55 meV per spin below this order, with the structure held.", "Cooled in UppASD, the model ends in a spiral or canted state, 0.79 meV per spin below this order. That gain is 3.1% of the cooled state's energy. In that state the Fe–Fe pairs at 3.85 Å that are opposed in this order have a mean cosine of +0.24, and the Fe–Fe pairs at 6.64 Å that are opposed in this order have a mean cosine of +0.24.", "In a classical Monte Carlo (UppASD) the cooled state orders at 108 K, against 196 K in mean field. Since that state isn't the collinear order that was calculated, neither of its temperatures is given as a value. Couplings from small turns may not hold so far from the calculated order, so they suggest only that turning some spins would lower it. In one direction its order has next to no stiffness, since its layers or chains are hardly coupled or since couplings cancel, and a lone layer or chain of such spins never quite orders. So the Monte Carlo's figure is only an estimate: the temperature at which the order spreads across the finite sample that was simulated, or across one of its layers. Whether and where the real crystal orders would depend on its anisotropy and on quantum fluctuations, which are left out.", "The response is on a k-mesh of 392 points, with a smearing of 0.1 eV.", "A metal's distant couplings converge slowly. In our test on 142 metals of up to 16 atoms, by the force theorem, a k-mesh 1.5 times as fine, with the couplings faded out by 36 Å, changed the mean-field temperature by a median 1%. It changed those stiffnesses and magnon speeds that we would give as values by a median 3%, and one in ten by over 14%, and it reversed the order's stability against small turns in 9 of the metals.", "The remaining notes are on the crystal's structure and ground state.", "The magnetic order is undecided, since the lowest states are too close to rank with confidence.", "Against the structure on which the magnetic orders were first compared, the lowest one's relaxation strains the crystal by up to 1.3%."]}, "run_times": {"this_property": ["r²SCAN single point (26 atoms, 49 k-points, spin-polarised, light settings): 18 s on 4 vCPUs (AMD EPYC).", "r²SCAN single point with exchange couplings (26 atoms, 392 k-points, spin-polarised): 17 min on 60 vCPUs (Intel Xeon).", "UppASD, classical Heisenberg Monte Carlo temperature scan with the model's ground state (4 spins and 1,142 couplings per cell, supercells of some thousands of spins): 37 min on 2 vCPUs (AMD EPYC).", "Together these used 18 vCPU-hours."]}}